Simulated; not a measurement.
{"formula": "AgMnS2", "space_group": "P6_3/mmc", "property": "optical response and colour of a metal", "method": {"name": "r²SCAN", "program": "dft", "known_error": "In our tests on 21 metals, its reflectance near 633 nm missed the measured one by 4 percentage points in the median, but by 19 to 28 in copper, TiN and AuAl₂, and in an earlier test by 38 in VN."}, "notes": ["The spectrum is that of independent particles, without local fields or spin–orbit coupling. The free electrons' damping isn't calculated, but taken as 0.1 eV. The transitions between bands are smeared by 0.1 eV, and their lifetimes, which would smooth peaks and dips, are left out.", "A reflectance is a flat surface's at normal incidence, and the colour is that of its mirror reflection in daylight. They and ε are means over polarisations. The film is free-standing and has that mean ε, and the sunlight is AM1.5G. The sphere is far smaller than the wavelength, and a value for a range is a mean over photon energy. The dip is the lowest clear local minimum from 390 to 750 nm, and its place is only rough.", "r²SCAN puts the filled d bands of Ag too high, so any transitions from them begin too low, in a true metal by some tenths of an eV. These are the figures of the magnetic order that is given, and can change much with that order. The plasma energy and colour can be far off if the moments are false.", "The lowest plasmon is taken as the first energy at which ε₁ rises through zero with an ε₂ under 2, or under 5 if that zero is sharp. The strongest peak of energy loss can lie far higher.", "The remaining notes are on the crystal's structure and ground state.", "Without a U, r²SCAN can turn an insulating sulfide or selenide with moments into a metal, as r²SCAN did GaV₄S₈ in our tests, though most such metals had no gap in HSE06 either.", "r²SCAN can give a metal moments that are too large, or that the real one lacks, and can choose the wrong order."], "caution": "The crystal's structure or ground state is in some doubt; see the notes after the results.", "structure": {"cell": {"a": 3.55, "c": 14.707}, "sites": [["Ag", "2c", "1/3", "2/3", 0.25], ["Mn", "2a", 0, 0, 0], ["S", "4f", "1/3", "2/3", 0.0895]], "relaxed_in": "r²SCAN", "starting_structure": "a calculated one from the Alexandria database"}, "values": {"unscreened_plasma_energy_of_free_electrons_eV": 2.05, "least_unscreened_plasma_energy_over_polarisations_eV": 0.1, "polarisation_of_plasmon_and_onset": "across c", "lowest_plasmon_eV": 5.93, "interband_onset_eV": null, "reflectance_percent": {"450 nm": 34, "550 nm": 31, "633 nm": 27, "650 nm": 27}, "permittivity_at_633_nm": {"ε1": 6.5, "ε2": 6.0}, "dip_in_reflectance": {"wavelength_nm": 410, "reflectance_percent": 26}, "interband_ε2": {"0.5 eV": 21, "0.75 eV": 3.8, "1 eV": 2.7, "1.25 eV": 4.2, "1.5 eV": 4.2, "2 eV": 5.8, "3 eV": 5.8, "5 eV": 6.2}, "colour_CIELAB": {"L*": 62, "a*": -4, "b*": -4, "C*": 5}, "sunlight_absorbed_by_an_opaque_piece_percent": 65, "daylight_through_a_10_nm_film_percent": 47, "width_of_hyperbolic_range_eV": 0.46, "absorption_of_a_small_sphere_in_water_um2_per_um3": {"400 to 700 nm": 14, "700 to 1350 nm": 9.8}, "mean_interband_ε2_from_800_to_2500_nm": 4.9}, "ground_state": {"method": "r²SCAN", "program": "dft", "energy_above_hull_meV_per_atom": 32, "magnetic_order": "antiferromagnetic", "kind_of_order_is_decided_in_this_method": false}, "notes_on_the_results": {"notes": ["The free electrons' plasma energy is 2.05 eV (2.5 across c and 0.1 along c). The plasmon is given for light polarised across c, where the crystal conducts best. That polarisation's ε₁ first rises through zero at 1.09 eV, but with an ε₂ of 5.5 that is too damped to count as a plasmon. The lowest zero that is sharp, or has little loss, is the plasmon at 5.93 eV. By axis, the lowest plasmons are: 5.93 eV (a zero at 1.09 eV is too damped) across c and 6.86 eV along c.", "Up to 8 eV, the mean ε₂ of the transitions between bands has local peaks of 9.9 at 1.7 eV, 9.3 at 2.6 eV and 8.4 at 4.2 eV. For light polarised across c, the ε₂ of the transitions between bands is already over 1 at 0.3 eV, the lowest energy that is looked at, so no onset is given. A clear window, in which it stays under 1 just above the plasmon, is looked for only where the plasmon lies under 5 eV.", "At 633 nm, by axis, ε is 4.5 + 4.2i across c and 10 + 9.4i along c. Depending on the polarisation, it reflects 22% across c and 37% along c, a contrast of 15 points.", "Between 0.5 and 5 eV, a small sphere of it in water absorbs with its most prominent peak at 0.96 eV, where its cross-section for each volume is 17 μm² per μm³ and ε is −3.3 + 4.1i for the polarisation that absorbs most. By 5 eV that cross-section has risen further, to 58. The sphere's plasmon needs ε₁ near −3.5 and a small ε₂.", "From 0.48 eV to 0.94 eV the crystal is hyperbolic: ε₁ is negative for one polarisation and positive for another, and in both larger in size than ε₂. The loss matters least at 0.72 eV, where ε is −18 + 8.3i across c and 14 + 0.09i along c. Its lower end is set by the negative ε₁, and just beyond it ε is −45 + 46i across c. Its upper end is set by the negative ε₁, and just beyond it ε is −3.8 + 4.1i across c.", "The remaining notes are on the crystal's structure and ground state.", "The magnetic order is undecided, since the lowest states are too close to rank with confidence.", "The Mn ions lie on a symmetry axis and, by a rough count from the net moment, may have their d level partly filled, and no run started from a Jahn–Teller distortion that alternates from ion to ion. So r²SCAN could have missed a gap that needs such a distortion, or an order of the orbitals or charges."]}, "run_times": {"this_property": ["r²SCAN single point with independent-particle optics (8 atoms, 784 k-points, 104 bands, k·p interpolation between the k-points, spin-polarised): 46 s on 16 vCPUs (AMD EPYC)."]}}